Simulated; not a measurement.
{"formula": "La6Mg2ON", "space_group": "Fm-3m", "property": "optical response and colour of a metal", "method": {"name": "r²SCAN+rVV10", "program": "dft", "known_error": "In our tests on 21 metals, its reflectance near 633 nm missed the measured one by 4 percentage points in the median, but by 19 to 28 in copper, TiN and AuAl₂, and in an earlier test by 38 in VN."}, "notes": ["The spectrum is that of independent particles, without local fields or spin–orbit coupling. The free electrons' damping isn't calculated, but taken as 0.1 eV. The transitions between bands are smeared by 0.1 eV, and their lifetimes, which would smooth peaks and dips, are left out.", "A reflectance is a flat surface's at normal incidence, and the colour is that of its mirror reflection in daylight. They and ε are means over polarisations. The film is free-standing and has that mean ε, and the sunlight is AM1.5G. The sphere is far smaller than the wavelength, and a value for a range is a mean over photon energy.", "r²SCAN+rVV10 misplaces the f levels of La, so the transitions from or to them are unreliable.", "The lowest plasmon is taken as the first energy at which ε₁ rises through zero with an ε₂ under 2, or under 5 if that zero is sharp. The strongest peak of energy loss can lie far higher."], "values": {"unscreened_plasma_energy_of_free_electrons_eV": 4.13, "lowest_plasmon_eV": 5.59, "interband_onset_eV": null, "reflectance_percent": {"450 nm": 56, "550 nm": 63, "633 nm": 65, "650 nm": 64}, "permittivity_at_633_nm": {"ε1": -9.7, "ε2": 19}, "interband_ε2": {"0.5 eV": 28, "0.75 eV": 23, "1 eV": 17, "1.25 eV": 19, "1.5 eV": 21, "2 eV": 18, "3 eV": 5.5, "5 eV": 3.9}, "plasmonic_quality_−ε1/ε2_at_633_nm": 0.5, "colour_CIELAB": {"L*": 84, "a*": -3, "b*": 6, "C*": 6}, "sunlight_absorbed_by_an_opaque_piece_percent": 40, "daylight_through_a_10_nm_film_percent": 29, "absorption_of_a_small_sphere_in_water_um2_per_um3": {"400 to 700 nm": 28, "700 to 1350 nm": 6.5}, "mean_interband_ε2_from_800_to_2500_nm": 21}, "structure": {"cell": {"a": 10.259}, "sites": [["La", "24e", 0.2522, 0, 0], ["Mg", "8c", 0.25, 0.25, 0.25], ["O", "4a", 0, 0, 0], ["N", "4b", 0.5, 0.5, 0.5]], "relaxed_in": "r²SCAN+rVV10", "starting_structure": "a calculated one from the Alexandria database"}, "ground_state": {"method": "r²SCAN+rVV10", "program": "dft", "energy_above_hull_meV_per_atom": 0, "magnetic_order": "none"}, "notes_on_the_results": {"notes": ["The mean ε₁ first rises through zero at 1.26 eV, but with an ε₂ of 20 that is too damped to count as a plasmon. The lowest zero that is sharp, or has little loss, is the plasmon at 5.59 eV.", "Up to 8 eV, the mean ε₂ of the transitions between bands has 5 peaks, of which the lowest in energy and the most prominent are 26 at 1.7 eV, 7.4 at 3.8 eV, 6.1 at 4.6 eV and 4.3 at 7.3 eV. It is already over 1 at 0.3 eV, the lowest energy that is looked at, so no onset is given. A clear window, in which it stays under 1 just above the plasmon, is looked for only where the plasmon lies under 5 eV.", "Between 0.5 and 5 eV, a small sphere of it in water absorbs with its most prominent peak at 3.36 eV, where its cross-section for each volume is 63 μm² per μm³ and ε is −1.5 + 4.9i. By 5 eV that cross-section has risen further, to 109. The sphere's plasmon needs ε₁ near −3.5 and a small ε₂."]}, "run_times": {"this_property": ["r²SCAN+rVV10 single point with independent-particle optics (10 atoms, 6×6×6 k-mesh, 196 bands, k·p interpolation between the k-points): 63 s on 4 vCPUs (AMD EPYC)."]}}